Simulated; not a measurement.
{"material": "amorphous B₀.₇Al₀.₃O₁.₅ on monolayer WS₂", "family": "amorphous insulators on monolayer channels", "design": {"channel": "WS2", "host": "B", "guest": "Al", "share": 0.3, "nitrogen": 0}, "what": "one periodic stack of amorphous B₀.₇Al₀.₃O₁.₅ and monolayer WS₂, with two interfaces", "formula": "Al17W12B39H8O88S24", "method": "A stack is periodic, with one perfect trigonal prismatic sheet of 12 formula units between the two faces of a film of the insulator. The film was melted and quenched alone by the learned potential PET-MAD, with every mass set to 25 u, and four hydrogens on each face, which extra anions balance (two H₂O in an oxide). Restraints kept it within 21 Å, the anions apart, and each hydrogen on an anion near its face. That potential, with D3's dispersion, laid the sheet on the film and set the stack's height. Then r²SCAN+rVV10 relaxed its atoms for up to about eight steps at Γ, and r²SCAN at one other k-point lined up the sheet and the film's middle by the potentials at their atoms. The insulator's edges are medians over 6 cells of the glass alone, which PET-MAD quenched and r²SCAN relaxed. They are from PBE0 with 1/ε∞ of exact exchange, in one snapshot of PET-MAD's zero-point and 300 K vibrations. The sheet is cut from the 2H crystal, as r²SCAN+rVV10 relaxes that. Its edges are the free sheet's in HSE06, each moved as spin–orbit coupling moves r²SCAN's. The code is our DFT code, but for the crystal, the spin–orbit shifts and the glass's ε∞, which are VASP's.", "check_against_measurements": {"summary": "This method failed its check, against 20 barriers for holes by photoemission on MoS₂ and WS₂ of one or more layers. A change of insulator was 1.31 eV off (root mean square), where 0.5 was allowed and predicting no change gives 1.28. The values were 1.0 eV off, and the worst, one each of TiO₂ and ZnO, 2.5 eV. Three changes of channel on silica were 0.95 eV off, against 0.57. Six conduction edges by internal photoemission were from 0.4 eV too low to 1.4 eV too high. These figures are from before hydrogen was tethered to the anions in the melt. The channel's gap, which the barrier for electrons subtracts, is unchecked, as are the density, the permittivity and the bonds.", "properties": {}}, "caveats": ["The barriers rest on the dipoles of the film's faces, which the potential and the assumed amount of hydrogen set, and the standard errors leave that out. The potential feels no long-range field, and nothing keeps a film unpolarised. So a stack's barriers are for the film's middle, between faces whose own can differ by 2 eV. An insulator that is grown on a sheet may meet it quite differently, and its screening of the sheet's gap isn't included.", "A stack has a gap if r²SCAN gives it over 0.3 eV at its one k-point. The others are averaged in, and the mean is unsound if they are the majority.", "By our own rule, a cell is partly crystallised if its cations' strongest Bragg peak is over half a perfect crystal's. Glassy ones have 0.15 to 0.4 of it, and some lie between.", "The hybrid's gaps of these glasses can miss those of real films by about 2 eV either way. Silica's is 9.9 eV against a measured 8.9 (Afanas'ev and Stesmans, 2000).", "The quick quench leaves defects in some films, such as molecules of water, or silicon with under four anions."], "this_stack": {"electron_barrier_ev": 1.616, "hole_barrier_ev": 5.53, "r2scan_gap_at_one_k_point_ev": 2.488}, "mean_of_all_stacks": {"electron_barrier_ev": 2.328, "hole_barrier_ev": 4.826, "percent_with_a_gap": 100.0}, "partly_crystallised": false, "strongest_bragg_peak_of_the_cations": 0.148, "closest_pair_across_without_hydrogen": {"atoms": "S–O", "angstrom": 3.1}, "hydrogens_on_no_anion": 0, "oxygens_with_two_or_more_hydrogens": 0, "quench_ps": 14.7, "structure_from_learned_potential": {"lattice_angstrom": [[10.97, 0.0, 0.0], [-5.485, 9.5, 0.0], [0.0, 0.0, 26.931]], "sites_fractional": [["W", 0.1516, 0.6637, 0.0531], ["S", 0.8179, 0.3302, 0.9949], ["S", 0.818, 0.3299, 0.1112], ["W", 0.318, 0.9967, 0.0529], ["S", 0.9853, 0.6644, 0.9954], ["S", 0.9855, 0.6641, 0.1113], ["W", 0.1523, 0.1641, 0.053], ["S", 0.8187, 0.8303, 0.9952], ["S", 0.8183, 0.8309, 0.1115], ["W", 0.3189, 0.497, 0.0531], ["S", 0.9858, 0.1635, 0.9949], ["S", 0.9861, 0.165, 0.1111], ["W", 0.4856, 0.8301, 0.0533], ["S", 0.1526, 0.4975, 0.9949], ["S", 0.1507, 0.4966, 0.1102], ["W", 0.4848, 0.3299, 0.0532], ["S", 0.1518, 0.9972, 0.9951], ["S", 0.1531, 0.9987, 0.1112], ["W", 0.6525, 0.6643, 0.0532], ["S", 0.3192, 0.3307, 0.995], ["S", 0.319, 0.3311, 0.111], ["W", 0.8192, 0.9974, 0.0532], ["S", 0.4857, 0.6639, 0.9953], ["S", 0.4855, 0.6636, 0.1111], ["W", 0.652, 0.1639, 0.053], ["S", 0.3186, 0.8299, 0.9954], ["S", 0.3188, 0.8305, 0.1111], ["W", 0.8188, 0.4966, 0.0534], ["S", 0.4849, 0.1635, 0.995], ["S", 0.4845, 0.163, 0.1105], ["W", 0.9853, 0.8313, 0.0534], ["S", 0.6524, 0.4965, 0.996], ["S", 0.6515, 0.4969, 0.1111], ["W", 0.9843, 0.3298, 0.0527], ["S", 0.652, 0.9967, 0.9953], ["S", 0.6519, 0.9975, 0.1112], ["O", 0.1557, 0.2788, 0.7055], ["B", 0.6909, 0.8261, 0.5358], ["O", 0.9411, 0.7127, 0.3165], ["Al", 0.8248, 0.3189, 0.3733], ["O", 0.0161, 0.6599, 0.5074], ["O", 0.587, 0.851, 0.5537], ["O", 0.0245, 0.7582, 0.428], ["O", 0.609, 0.3246, 0.5579], ["O", 0.2615, 0.814, 0.4136], ["O", 0.4873, 0.4176, 0.8276], ["Al", 0.0509, 0.2383, 0.7678], ["Al", 0.6558, 0.3315, 0.4858], ["O", 0.4475, 0.4029, 0.571], ["O", 0.5004, 0.0949, 0.6374], ["Al", 0.6129, 0.8035, 0.8123], ["B", 0.0777, 0.4376, 0.5463], ["O", 0.0181, 0.1515, 0.5397], ["O", 0.5684, 0.3371, 0.3307], ["B", 0.7098, 0.4431, 0.5878], ["O", 0.9456, 0.3685, 0.4216], ["O", 0.8122, 0.8022, 0.2738], ["B", 0.3696, 0.0612, 0.7783], ["O", 0.4131, 0.0309, 0.7321], ["O", 0.8429, 0.7172, 0.4818], ["B", 0.9088, 0.9454, 0.27], ["B", 0.096, 0.1632, 0.6703], ["B", 0.6318, 0.1786, 0.225], ["O", 0.9732, 0.9297, 0.5707], ["B", 0.2785, 0.2297, 0.2525], ["O", 0.7069, 0.1487, 0.3378], ["Al", 0.0798, 0.8947, 0.6623], ["O", 0.0418, 0.1752, 0.6268], ["O", 0.0152, 0.3795, 0.7727], ["B", 0.9326, 0.5385, 0.5374], ["O", 0.0687, 0.4146, 0.4961], ["O", 0.9212, 0.5288, 0.7507], ["Al", 0.9869, 0.7064, 0.753], ["B", 0.4692, 0.2909, 0.572], ["O", 0.8501, 0.413, 0.4975], ["O", 0.2148, 0.1062, 0.8818], ["B", 0.9358, 0.0094, 0.5407], ["O", 0.3836, 0.952, 0.5225], ["B", 0.9649, 0.711, 0.4728], ["O", 0.2428, 0.0304, 0.4735], ["O", 0.6613, 0.0553, 0.7027], ["O", 0.3692, 0.4895, 0.7278], ["Al", 0.2117, 0.1657, 0.8232], ["B", 0.4723, 0.9619, 0.843], ["Al", 0.5693, 0.1574, 0.6969], ["O", 0.5184, 0.9133, 0.3566], ["O", 0.3846, 0.0032, 0.8211], ["O", 0.729, 0.7555, 0.5806], ["Al", 0.3979, 0.788, 0.3972], ["B", 0.3046, 0.4931, 0.3675], ["O", 0.5105, 0.4345, 0.2229], ["O", 0.9496, 0.3132, 0.324], ["O", 0.3255, 0.619, 0.3763], ["O", 0.7117, 0.5581, 0.2882], ["O", 0.399, 0.799, 0.6851], ["O", 0.671, 0.5597, 0.3736], ["B", 0.0933, 0.3755, 0.3188], ["O", 0.5436, 0.9134, 0.8173], ["B", 0.6324, 0.4388, 0.6842], ["O", 0.1493, 0.4343, 0.2739], ["B", 0.7945, 0.1532, 0.7227], ["Al", 0.8233, 0.1647, 0.2866], ["O", 0.8267, 0.5444, 0.5671], ["O", 0.6049, 0.5862, 0.8952], ["O", 0.6947, 0.0476, 0.4152], ["O", 0.8716, 0.0405, 0.2824], ["Al", 0.9237, 0.8966, 0.8004], ["O", 0.5701, 0.6803, 0.4111], ["O", 0.6266, 0.7939, 0.7468], ["O", 0.6806, 0.256, 0.4262], ["O", 0.49, 0.6083, 0.614], ["O", 0.8837, 0.792, 0.7426], ["B", 0.2922, 0.3928, 0.6945], ["O", 0.6666, 0.4487, 0.6336], ["B", 0.4217, 0.4642, 0.6109], ["O", 0.5182, 0.0449, 0.2279], ["O", 0.3347, 0.3814, 0.6474], ["B", 0.6353, 0.0309, 0.3678], ["B", 0.6788, 0.1377, 0.4457], ["O", 0.0967, 0.0482, 0.6842], ["B", 0.8209, 0.6922, 0.2922], ["O", 0.2131, 0.3245, 0.8064], ["B", 0.1244, 0.7399, 0.4031], ["O", 0.9096, 0.7786, 0.6389], ["B", 0.7069, 0.6216, 0.484], ["Al", 0.7224, 0.7315, 0.7121], ["B", 0.5321, 0.5388, 0.8525], ["O", 0.7631, 0.2025, 0.2339], ["O", 0.3653, 0.1603, 0.5861], ["O", 0.0687, 0.639, 0.3654], ["O", 0.2135, 0.2892, 0.226], ["O", 0.4584, 0.1888, 0.4824], ["Al", 0.5707, 0.8646, 0.6992], ["O", 0.0412, 0.9877, 0.2518], ["B", 0.9453, 0.6091, 0.3433], ["O", 0.6356, 0.4839, 0.4781], ["O", 0.3637, 0.1899, 0.2253], ["B", 0.6802, 0.4725, 0.3327], ["O", 0.8115, 0.9422, 0.5164], ["O", 0.017, 0.5037, 0.5682], ["B", 0.9183, 0.4026, 0.7516], ["O", 0.4932, 0.8055, 0.4595], ["O", 0.0276, 0.8051, 0.8113], ["B", 0.498, 0.3048, 0.2201], ["O", 0.341, 0.2073, 0.4057], ["O", 0.7747, 0.844, 0.8334], ["O", 0.6666, 0.8048, 0.6585], ["Al", 0.3996, 0.2891, 0.3487], ["O", 0.6491, 0.5557, 0.7062], ["B", 0.5611, 0.7287, 0.4556], ["O", 0.037, 0.0776, 0.7984], ["O", 0.5745, 0.3139, 0.707], ["O", 0.8005, 0.2826, 0.7274], ["B", 0.3572, 0.0417, 0.499], ["B", 0.2195, 0.4138, 0.2356], ["B", 0.618, 0.721, 0.6171], ["B", 0.3402, 0.1521, 0.4482], ["O", 0.8904, 0.1199, 0.7341], ["B", 0.8753, 0.8178, 0.5967], ["O", 0.6141, 0.2915, 0.2127], ["B", 0.5596, 0.5694, 0.3842], ["Al", 0.3794, 0.4609, 0.7904], ["O", 0.6521, 0.1097, 0.4946], ["O", 0.2937, 0.5241, 0.2041], ["O", 0.4755, 0.9743, 0.8939], ["O", 0.8246, 0.474, 0.3471], ["B", 0.0707, 0.2368, 0.5809], ["O", 0.3094, 0.1392, 0.7777], ["Al", 0.5306, 0.9337, 0.5122], ["O", 0.1242, 0.8034, 0.7091], ["O", 0.1387, 0.3787, 0.5759], ["O", 0.4832, 0.6237, 0.8281], ["O", 0.2781, 0.2257, 0.3022], ["O", 0.1776, 0.3796, 0.3567], ["B", 0.9548, 0.3978, 0.4695], ["O", 0.6262, 0.7022, 0.4959], ["B", 0.3771, 0.0691, 0.6186], ["Al", 0.3063, 0.882, 0.692], ["O", 0.4222, 0.4672, 0.3677], ["O", 0.2554, 0.949, 0.6366], ["H", 0.4319, 0.0486, 0.2265], ["H", 0.0605, 0.9115, 0.2498], ["H", 0.5989, 0.5016, 0.239], ["H", 0.2871, 0.6053, 0.2132], ["H", 0.2944, 0.0954, 0.8897], ["H", 0.0969, 0.8272, 0.8368], ["H", 0.6302, 0.522, 0.91], ["H", 0.5372, 0.9477, 0.9099]]}, "structure_after_r2scan": {"lattice_angstrom": [[10.97, 0.0, 0.0], [-5.485, 9.5, 0.0], [0.0, 0.0, 26.931]], "sites_fractional": [["W", 0.1335, 0.601, 0.0496], ["S", 0.8, 0.2674, 0.9906], ["S", 0.8003, 0.2682, 0.1073], ["W", 0.3004, 0.9346, 0.0497], ["S", 0.9679, 0.6022, 0.991], ["S", 0.9664, 0.6007, 0.1077], ["W", 0.1339, 0.1018, 0.0494], ["S", 0.8018, 0.7694, 0.9909], ["S", 0.7997, 0.7677, 0.1077], ["W", 0.3004, 0.4348, 0.0494], ["S", 0.9674, 0.101, 0.9908], ["S", 0.967, 0.1016, 0.1077], ["W", 0.4667, 0.7678, 0.0496], ["S", 0.1337, 0.4347, 0.991], ["S", 0.1323, 0.433, 0.1074], ["W", 0.4667, 0.2681, 0.0492], ["S", 0.1341, 0.9344, 0.9914], ["S", 0.1334, 0.935, 0.1079], ["W", 0.6339, 0.6023, 0.0487], ["S", 0.3003, 0.2684, 0.991], ["S", 0.3006, 0.2685, 0.1077], ["W", 0.8009, 0.9349, 0.0493], ["S", 0.4659, 0.6016, 0.991], ["S", 0.4681, 0.6013, 0.1075], ["W", 0.6333, 0.1017, 0.0492], ["S", 0.2996, 0.7677, 0.9915], ["S", 0.3002, 0.7675, 0.1081], ["W", 0.801, 0.4346, 0.0488], ["S", 0.4659, 0.101, 0.991], ["S", 0.4671, 0.1021, 0.1076], ["W", 0.9669, 0.7681, 0.0495], ["S", 0.6337, 0.4345, 0.9907], ["S", 0.6351, 0.4362, 0.1065], ["W", 0.9665, 0.2673, 0.049], ["S", 0.6336, 0.9343, 0.9913], ["S", 0.634, 0.9353, 0.1076], ["O", 0.1638, 0.3129, 0.7036], ["B", 0.7106, 0.8329, 0.536], ["O", 0.9409, 0.7228, 0.3199], ["Al", 0.8273, 0.328, 0.3749], ["O", 0.0314, 0.6739, 0.5107], ["O", 0.6, 0.8543, 0.5598], ["O", 0.0337, 0.7722, 0.4315], ["O", 0.6247, 0.3401, 0.5591], ["O", 0.2692, 0.8249, 0.4174], ["O", 0.4819, 0.4234, 0.8319], ["Al", 0.0538, 0.2645, 0.7656], ["Al", 0.6658, 0.3439, 0.4876], ["O", 0.4915, 0.4449, 0.5782], ["O", 0.4987, 0.1262, 0.6454], ["Al", 0.6162, 0.8162, 0.8037], ["B", 0.0936, 0.449, 0.5449], ["O", 0.0405, 0.1619, 0.5383], ["O", 0.5738, 0.3457, 0.3378], ["B", 0.7307, 0.4497, 0.5912], ["O", 0.9513, 0.3811, 0.4222], ["O", 0.811, 0.8032, 0.2729], ["B", 0.3663, 0.0749, 0.7836], ["O", 0.4198, 0.0609, 0.7369], ["O", 0.8544, 0.727, 0.4864], ["B", 0.8983, 0.9485, 0.2687], ["B", 0.1042, 0.1916, 0.6715], ["B", 0.628, 0.1808, 0.2281], ["O", 0.9844, 0.9394, 0.5729], ["B", 0.2906, 0.2512, 0.254], ["O", 0.7088, 0.1548, 0.3427], ["Al", 0.0827, 0.9247, 0.6697], ["O", 0.0594, 0.1935, 0.6249], ["O", 0.0121, 0.4014, 0.7721], ["B", 0.9474, 0.5504, 0.5396], ["O", 0.0821, 0.4303, 0.4946], ["O", 0.9194, 0.5524, 0.7509], ["Al", 0.9916, 0.7311, 0.7553], ["B", 0.4921, 0.3211, 0.5758], ["O", 0.8623, 0.4278, 0.4991], ["O", 0.1631, 0.0993, 0.8815], ["B", 0.9521, 0.0205, 0.541], ["O", 0.3964, 0.969, 0.5287], ["B", 0.9778, 0.7241, 0.4765], ["O", 0.2511, 0.041, 0.4792], ["O", 0.6619, 0.0801, 0.7034], ["O", 0.3815, 0.5098, 0.73], ["Al", 0.1986, 0.1809, 0.8253], ["B", 0.4556, 0.9427, 0.8372], ["Al", 0.578, 0.1956, 0.704], ["O", 0.5237, 0.9173, 0.3607], ["O", 0.3753, 0.0034, 0.8236], ["O", 0.7407, 0.7665, 0.5799], ["Al", 0.4025, 0.794, 0.4012], ["B", 0.304, 0.4993, 0.3706], ["O", 0.5163, 0.4439, 0.2137], ["O", 0.949, 0.3187, 0.326], ["O", 0.325, 0.6247, 0.3808], ["O", 0.7138, 0.5603, 0.29], ["O", 0.4028, 0.8288, 0.6848], ["O", 0.6744, 0.576, 0.3747], ["B", 0.0929, 0.3833, 0.3201], ["O", 0.5252, 0.9083, 0.8037], ["B", 0.6447, 0.4603, 0.6823], ["O", 0.1465, 0.4416, 0.2754], ["B", 0.7955, 0.1784, 0.7207], ["Al", 0.8209, 0.1661, 0.2902], ["O", 0.8437, 0.557, 0.5707], ["O", 0.6322, 0.6094, 0.8907], ["O", 0.6986, 0.0512, 0.4196], ["O", 0.8617, 0.0361, 0.2902], ["Al", 0.9233, 0.9198, 0.7986], ["O", 0.5691, 0.6889, 0.4142], ["O", 0.6441, 0.8153, 0.7384], ["O", 0.6886, 0.2619, 0.4306], ["O", 0.4824, 0.6405, 0.6101], ["O", 0.8867, 0.8117, 0.7412], ["B", 0.3048, 0.4214, 0.6947], ["O", 0.6981, 0.4277, 0.6395], ["B", 0.4415, 0.5012, 0.6131], ["O", 0.5115, 0.0504, 0.2342], ["O", 0.3513, 0.4138, 0.6481], ["B", 0.6394, 0.0362, 0.3721], ["B", 0.6872, 0.1436, 0.4501], ["O", 0.0995, 0.0781, 0.6904], ["B", 0.8205, 0.6963, 0.2936], ["O", 0.212, 0.3445, 0.806], ["B", 0.1324, 0.7533, 0.4058], ["O", 0.9033, 0.813, 0.6471], ["B", 0.7184, 0.6321, 0.4854], ["Al", 0.7452, 0.7654, 0.6981], ["B", 0.5456, 0.5538, 0.8517], ["O", 0.7578, 0.2012, 0.2381], ["O", 0.3785, 0.1939, 0.5881], ["O", 0.0749, 0.6545, 0.3678], ["O", 0.2304, 0.3143, 0.2274], ["O", 0.468, 0.2003, 0.4849], ["Al", 0.5749, 0.89, 0.6973], ["O", 0.0192, 0.0024, 0.241], ["B", 0.949, 0.6218, 0.3466], ["O", 0.6455, 0.4955, 0.4783], ["O", 0.3697, 0.2034, 0.2281], ["B", 0.6835, 0.4829, 0.3359], ["O", 0.8252, 0.9558, 0.5179], ["O", 0.0302, 0.5097, 0.5689], ["B", 0.915, 0.426, 0.7522], ["O", 0.4978, 0.8137, 0.4654], ["O", 0.026, 0.8301, 0.8124], ["B", 0.5033, 0.314, 0.2179], ["O", 0.3419, 0.2103, 0.4088], ["O", 0.7748, 0.8742, 0.8302], ["O", 0.6645, 0.8444, 0.6497], ["Al", 0.4024, 0.2968, 0.3521], ["O", 0.6572, 0.5883, 0.6856], ["B", 0.5669, 0.7393, 0.4588], ["O", 0.0323, 0.1009, 0.7943], ["O", 0.5758, 0.3521, 0.714], ["O", 0.7926, 0.3039, 0.7295], ["B", 0.3687, 0.0563, 0.5039], ["B", 0.2247, 0.433, 0.2369], ["B", 0.6034, 0.7687, 0.6066], ["B", 0.3461, 0.1593, 0.4516], ["O", 0.9001, 0.1542, 0.7267], ["B", 0.878, 0.8355, 0.5995], ["O", 0.6168, 0.2955, 0.213], ["B", 0.5603, 0.5795, 0.3866], ["Al", 0.3833, 0.4724, 0.7923], ["O", 0.6623, 0.1158, 0.4993], ["O", 0.2935, 0.5467, 0.2066], ["O", 0.4534, 0.9211, 0.8872], ["O", 0.8294, 0.4867, 0.3518], ["B", 0.0924, 0.2511, 0.5785], ["O", 0.3046, 0.1515, 0.7847], ["Al", 0.5378, 0.9421, 0.5176], ["O", 0.1324, 0.8316, 0.7127], ["O", 0.1617, 0.3931, 0.5721], ["O", 0.5009, 0.6388, 0.8241], ["O", 0.2872, 0.2444, 0.304], ["O", 0.1782, 0.3878, 0.3579], ["B", 0.9647, 0.4124, 0.4697], ["O", 0.64, 0.7159, 0.4973], ["B", 0.3799, 0.1035, 0.6237], ["Al", 0.3165, 0.9172, 0.6944], ["O", 0.4227, 0.4741, 0.3718], ["O", 0.2558, 0.9848, 0.6409], ["H", 0.4274, 0.0573, 0.2299], ["H", 0.0373, 0.9314, 0.2279], ["H", 0.6116, 0.5187, 0.2185], ["H", 0.2838, 0.6253, 0.217], ["H", 0.2288, 0.1147, 0.9075], ["H", 0.0918, 0.8552, 0.8395], ["H", 0.6471, 0.5415, 0.9085], ["H", 0.5144, 0.888, 0.8991]]}, "definitions": "The barrier for holes is the channel's valence edge less the insulator's, and that for electrons is the insulator's conduction edge less the channel's. By our own rule, the glass's valence edge passes over one filled level for every 20 anions, which in oxides usually puts it 0.2 to 0.7 eV under the highest, and with nitrogen can put it further. Its conduction edge passes over up to as many empty levels that are spread over fewer than ten atoms.", "run_times": ["r²SCAN and HSE06 on the channel in our DFT code, 2 runs (3 to 12 atoms): 22 to 28 s each on 16 vCPUs (AMD EPYC, Intel Xeon).", "melt, quench and vibrations of the glass with PET-MAD, 6 runs (125 atoms): 2,327 to 3,425 s each on 4 vCPUs (AMD EPYC).", "r²SCAN relaxation of the glass in our DFT code, 6 runs (125 atoms): 206 to 721 s each on 16 vCPUs (AMD EPYC, Intel Xeon).", "levels of the glass in our DFT code, once with HSE06 and twice with dielectric-dependent PBE0, 6 runs (125 atoms): 221 to 334 s each on 16 vCPUs (AMD EPYC).", "melt and quench of the film with PET-MAD, 16 runs (152 atoms): 1,236 to 3,386 s each on 4 vCPUs (AMD EPYC, Intel Xeon).", "relaxation of the sheet on the film with PET-MAD and D3, 16 runs (188 atoms): 321 to 999 s each on 4 vCPUs (AMD EPYC, Intel Xeon).", "r²SCAN+rVV10 relaxation of the stack in our DFT code, 16 runs (188 atoms): 51 to 105 s each on 16 vCPUs (AMD EPYC)."]}